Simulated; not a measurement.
{"formula": "NaMg3(HAsO4)2(AsO4)", "space_group": "C2/c", "property": "elastic stiffness", "method": {"name": "r²SCAN, from the stresses under strains of about 1% with the atoms relaxed, at 0 K", "program": "dft", "known_error": "In our tests of r²SCAN on semiconductors and insulators without moments, the bulk modulus was typically 6% from the measured one (167 crystals), and the shear modulus 4%, mostly too high (57)."}, "notes": ["The constants are the independent ones, in Voigt's notation, with x along a and y in the plane of a and b.", "The first three moduli are a polycrystal's, as Hill's means of Reuss's and Voigt's bounds, and they give the sound speeds and the Debye temperature. The hydrostatic bulk modulus is a single crystal's, in the limit of zero pressure. The minimum conductivity is Cahill's estimate of what vibrations alone would carry in the same solid fully disordered, at high temperature, and isn't the crystal's.", "An elastically stable crystal can still have unstable vibrations.", "The remaining notes are on the crystal's structure and ground state.", "The gap in r²SCAN is typically 20 to 30% too narrow, by our tests."], "structure": {"cell": {"a": 11.958, "b": 12.318, "c": 6.752, "beta": 112.6}, "sites": [["Na", "4e", 0, 0.0275, 0.25], ["Mg", "4e", 0, 0.7233, 0.25], ["Mg", "8f", 0.2079, 0.1609, 0.6184], ["H", "8f", 0.1131, 0.5082, 0.305], ["As", "4e", 0, 0.3134, 0.25], ["As", "8f", 0.218, 0.1149, 0.1113], ["O", "8f", 0.0346, 0.2351, 0.4733], ["O", "8f", 0.1172, 0.3958, 0.2714], ["O", "8f", 0.1292, 0.4071, 0.8343], ["O", "8f", 0.1477, 0.0045, 0.5917], ["O", "8f", 0.155, 0.1789, 0.8744], ["O", "8f", 0.2124, 0.1862, 0.3175]], "relaxed_in": "r²SCAN", "starting_structure": "a calculated one from the Materials Cloud three-dimensional crystals database, as copied in the data set Massive Atomic Diversity"}, "values": {"bulk_modulus_GPa": 98.6, "shear_modulus_GPa": 50.3, "young_modulus_GPa": 129, "poisson_ratio": 0.28, "elastically_stable": true, "elastic_constants_GPa": {"C11": 163, "C12": 44.7, "C13": 65.6, "C22": 190, "C23": 64.6, "C33": 190, "C44": 37.4, "C55": 55.5, "C66": 44.4, "C15": 6.8, "C25": 4.7, "C35": -9.0, "C46": 7.1}, "density_g_per_cm3": 3.72, "hydrostatic_bulk_modulus_GPa": 98.0, "bulk_modulus_bounds_GPa": [98.0, 99.2], "shear_modulus_bounds_GPa": [48.6, 52.0], "universal_anisotropy_index": 0.36, "bulk_over_shear_modulus": 1.96, "young_moduli_along_x_y_z_GPa": [136, 164, 148], "linear_compressibilities_along_x_y_z_per_TPa": [4.15, 3.38, 2.67], "longitudinal_sound_speed_km_per_s": 6.67, "transverse_sound_speed_km_per_s": 3.68, "mean_sound_speed_km_per_s": 4.1, "debye_temperature_K": 549, "minimum_lattice_thermal_conductivity_W_per_m_K": 1.6}, "ground_state": {"method": "r²SCAN", "program": "dft", "energy_above_hull_meV_per_atom": 0, "magnetic_order": "none"}, "run_times": {"this_property": ["r²SCAN relaxation in a fixed cell for the elastic constants, 9 runs (42 atoms, 45 k-points): from 28 s (2 steps) to 90 s (7 steps) on 16 vCPUs (Intel Xeon), summing to 8.4 min."]}}